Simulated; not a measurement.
{"formula": "Li2IrF6", "space_group": "P4_2/mnm", "property": "phonon spectrum", "method": {"name": "harmonic phonons by finite displacements in r²SCAN", "program": "Our DFT code for the forces and phonopy 4.13 for the interpolation, with our own scripts for the force constants and sums", "known_error": "In our tests of r²SCAN, 11 of 136 crystals with a measured structure had an imaginary mode, and in 7 crystals whose lowest mode was at 20i to 73i cm⁻¹, VASP's lay within 9 cm⁻¹ of it."}, "notes": ["The force constants are from frozen waves at 6 distinct wavevectors, on a superlattice that is at least 9 Å across.", "The LO–TO splitting is from Born charges and ε∞ found by perturbation theory in our DFT code with PBEsol+U, on the crystal as relaxed in PBEsol+U, with a U of 2.5 eV on Ir, so the longitudinal modes and the highest frequency are less sure than the rest.", "The optical frequencies at Γ are without the shift of the longitudinal modes.", "The zone's boundary is listed only where a wave doubles the cell.", "The dispersion's lines are in the reciprocal axes of the conventional cell, and run from Γ up to the wave that doubles the primitive cell. A point with * is interpolated, which is least sure for the lowest branches, and can make a real mode imaginary. At ζ = 0 the longitudinal modes have their shift for that direction. On a superlattice under 10 Å across, a low mode with * can be off by half or more, as one was in our test of HfVGe.", "A negative frequency is an imaginary one.", "The values leave out spin–orbit coupling.", "The remaining notes are on the crystal's structure and ground state.", "The magnetic orders were compared without spin–orbit coupling, which is strong on Ir, and can change which is lowest.", "r²SCAN can choose the wrong magnetic order, or give one to a crystal that really has none."], "caution": "Some of these results are doubtful; see the notes after them.", "structure": {"cell": {"a": 4.616, "c": 9.155}, "sites": [["Li", "4e", 0, 0, 0.3335], ["Ir", "2a", 0, 0, 0], ["F", "4f", 0.2951, 0.2951, 0], ["F", "8j", 0.3044, 0.3044, 0.338]], "relaxed_in": "r²SCAN", "starting_structure": "a calculated one from the Alexandria database"}, "values": {"has_imaginary_modes": true, "most_imaginary_frequency_cm-1": -309, "most_imaginary_at": "Γ", "highest_frequency_cm-1": 638, "optical_frequencies_at_gamma_cm-1": [-309, -309, 60, 72, 72, 101, 110, 143, 143, 176, 176, 216, 216, 219, 226, 227, 227, 244, 245, 245, 251, 257, 257, 272, 278, 278, 298, 298, 301, 304, 304, 339, 350, 350, 351, 367, 367, 369, 370, 398, 478, 540, 544, 544, 560, 560, 572, 580, 616, 620, 622], "highest_longitudinal_frequency_at_gamma_cm-1": 635, "frequencies_at_zone_boundary_cm-1": {"Z": [-307, -307, 43, 43, 50, 50, 72, 72, 87, 87, 160, 160, 172, 172, 216, 216, 219, 219, 224, 224, 244, 244, 247, 247, 249, 249, 269, 269, 293, 293, 297, 297, 307, 307, 346, 346, 349, 349, 374, 374, 379, 379, 466, 466, 552, 552, 552, 552, 575, 575, 618, 618, 625, 625], "M": [-231, -231, 72, 72, 91, 91, 94, 94, 118, 118, 151, 151, 178, 178, 182, 182, 183, 183, 223, 223, 234, 234, 253, 253, 273, 273, 277, 277, 288, 288, 297, 297, 317, 317, 354, 354, 365, 365, 371, 371, 414, 414, 437, 437, 552, 552, 562, 562, 576, 576, 580, 580, 620, 620], "A": [-228, -228, 82, 82, 86, 86, 96, 96, 120, 120, 151, 151, 178, 178, 182, 182, 192, 192, 223, 223, 244, 244, 251, 251, 259, 259, 262, 262, 290, 290, 308, 308, 309, 309, 352, 352, 363, 363, 382, 382, 408, 408, 441, 441, 560, 560, 564, 564, 565, 565, 581, 581, 620, 620], "X": [-180, -180, 76, 76, 87, 87, 98, 98, 118, 118, 130, 130, 178, 178, 191, 191, 212, 212, 228, 228, 241, 241, 257, 257, 273, 273, 275, 275, 284, 284, 311, 311, 314, 314, 337, 337, 364, 364, 367, 367, 401, 401, 427, 427, 557, 557, 561, 561, 572, 572, 612, 612, 627, 627], "R": [-171, -171, 76, 76, 79, 79, 106, 106, 111, 111, 133, 133, 179, 179, 200, 200, 212, 212, 220, 220, 237, 237, 256, 256, 261, 261, 279, 279, 288, 288, 292, 292, 315, 315, 342, 342, 357, 357, 379, 379, 391, 391, 464, 464, 542, 542, 560, 560, 575, 575, 613, 613, 626, 626]}, "dispersion_cm-1": {"(ζ, 0, 0)": {"ζ = 0": [-309, -309, 0, 0, 0, 60, 72, 72, 101, 110, 143, 143, 176, 176, 216, 216, 219, 226, 227, 227, 244, 245, 247, 251, 257, 272, 278, 278, 278, 298, 298, 301, 304, 317, 339, 350, 351, 367, 367, 369, 370, 398, 404, 478, 540, 544, 560, 560, 572, 580, 616, 620, 622, 635], "ζ = 1/4*": [-254, -248, 40, 49, 64, 77, 86, 91, 96, 115, 143, 149, 170, 180, 196, 211, 215, 220, 227, 227, 231, 249, 253, 255, 262, 272, 276, 278, 284, 289, 302, 308, 317, 318, 321, 350, 358, 365, 367, 368, 377, 402, 421, 452, 546, 550, 556, 559, 569, 600, 608, 617, 618, 633], "ζ = 1/2": [-180, -180, 76, 76, 87, 87, 98, 98, 118, 118, 130, 130, 178, 178, 191, 191, 212, 212, 228, 228, 241, 241, 257, 257, 273, 273, 275, 275, 284, 284, 311, 311, 314, 314, 337, 337, 364, 364, 367, 367, 401, 401, 427, 427, 557, 557, 561, 561, 572, 572, 612, 612, 627, 627]}, "(ζ, ζ, 0)": {"ζ = 0": [-309, -309, 0, 0, 0, 60, 72, 72, 101, 110, 143, 143, 176, 176, 216, 216, 219, 226, 227, 227, 244, 245, 247, 251, 257, 272, 278, 278, 278, 298, 298, 301, 304, 317, 339, 350, 351, 367, 367, 369, 370, 398, 404, 478, 540, 544, 560, 560, 572, 580, 616, 620, 622, 635], "ζ = 1/4*": [-254, -193, 50, 57, 84, 85, 88, 101, 109, 124, 140, 143, 165, 186, 190, 199, 201, 218, 223, 224, 229, 245, 248, 253, 268, 273, 276, 277, 283, 289, 303, 310, 313, 318, 327, 360, 364, 365, 372, 375, 386, 405, 412, 441, 549, 550, 552, 566, 570, 595, 598, 601, 624, 636], "ζ = 1/2": [-231, -231, 72, 72, 91, 91, 94, 94, 118, 118, 151, 151, 178, 178, 182, 182, 183, 183, 223, 223, 234, 234, 253, 253, 273, 273, 277, 277, 288, 288, 297, 297, 317, 317, 354, 354, 365, 365, 371, 371, 414, 414, 437, 437, 552, 552, 562, 562, 576, 576, 580, 580, 620, 620]}, "(0, 0, ζ)": {"ζ = 0": [-309, -309, 0, 0, 0, 60, 72, 72, 101, 110, 143, 143, 176, 176, 216, 216, 219, 226, 227, 227, 244, 245, 245, 251, 257, 257, 272, 278, 278, 298, 298, 304, 304, 305, 339, 350, 350, 352, 367, 367, 369, 398, 449, 478, 544, 544, 560, 560, 572, 580, 616, 620, 622, 629], "ζ = 1/4*": [-308, -308, 24, 24, 39, 64, 64, 69, 94, 103, 151, 151, 175, 175, 216, 216, 221, 223, 223, 226, 245, 245, 245, 250, 252, 252, 267, 275, 288, 295, 295, 303, 306, 306, 341, 349, 349, 350, 370, 370, 371, 391, 455, 475, 546, 546, 557, 557, 572, 579, 616, 619, 623, 628], "ζ = 1/2": [-307, -307, 43, 43, 50, 50, 72, 72, 87, 87, 160, 160, 172, 172, 216, 216, 219, 219, 224, 224, 244, 244, 247, 247, 249, 249, 269, 269, 293, 293, 297, 297, 307, 307, 346, 346, 349, 349, 374, 374, 379, 379, 466, 466, 552, 552, 552, 552, 575, 575, 618, 618, 625, 625]}}, "density_of_states": {"bin_width_cm-1": 40, "percent_of_modes": [0, 5, 8, 5, 7, 10, 13, 11, 6, 8, 3, 2, 0, 6, 6, 6], "percent_imaginary": 3.7}, "mean_frequency_cm-1": null, "zero_point_energy_meV_per_atom": null, "vibrational_entropy_J_per_K_mol_atoms": null, "isochoric_heat_capacity_J_per_K_mol_atoms": null}, "ground_state": {"method": "r²SCAN", "program": "our DFT code", "energy_above_hull_meV_per_atom": 0, "magnetic_order": "ferromagnetic", "kind_of_order_is_decided_in_this_method": false}, "notes_on_the_results": {"notes": ["There are imaginary modes at 6 of the 6 wavevectors that were calculated. The lowest calculated mode is 309i cm⁻¹ at Γ. It has 78% of its kinetic energy on F and 22% on Li. Li moves furthest. So the crystal, as calculated, would distort at 0 K.", "The sums over the modes don't count as values, since they need every mode to be real. With every imaginary mode, which is 3.7% of all, taken as a real one of the same size, the sums over the zone give a mean frequency of 307 cm⁻¹, a zero-point energy of 57.1 meV per atom, and at 298 K an entropy of 21.9 and a heat capacity of 20.3 J/(K·mol of atoms). The lowest gap in the spectrum runs from 478 to 540 cm⁻¹.", "The forces are those of its calculated ferromagnetic order at 0 K.", "The remaining notes are on the crystal's structure and ground state.", "The magnetic order is undecided, since the lowest states are too close to rank with confidence.", "Without a U, the gap in r²SCAN of a compound with moments on an open d shell can be several times too narrow."]}, "run_times": {"this_property": ["Our DFT code, r²SCAN single point, 42 runs (spin-polarised): from 15 s (18 atoms, 512 k-points) to 6.7 min (36 atoms, 256 k-points) on 16 vCPUs (Intel Xeon), summing to 2.9 h.", "Our DFT code, PBEsol+U single point, 6 runs (18 atoms, spin-polarised): from 9 s (32 k-points, light settings) to 26 s (256 k-points) on 4 vCPUs (Intel Xeon), summing to 92 s.", "Our DFT code, PBEsol+U search for the lowest filling of the orbitals, 2 runs (18 atoms, 18 k-points, spin-polarised, light settings): 6 s to 3.2 min each on 4 vCPUs (Intel Xeon).", "Our DFT code, PBEsol+U relaxation (18 atoms, 100 k-points, spin-polarised, 6 steps): 11 s on 16 vCPUs (Intel Xeon).", "Our DFT code, PBEsol+U single point with band energies (18 atoms, 192 k-points, bands at 66 k-points, spin-polarised): 13 s on 16 vCPUs (Intel Xeon).", "Our DFT code, PBEsol+U single point with band energies (18 atoms, 192 k-points, bands at 13 k-points, spin-polarised): 24 s on 4 vCPUs (Intel Xeon).", "Our DFT code, PBEsol+U DFPT permittivity and Born charges with their ground state (18 atoms, 128 k-points, further k-points of its own for the field's response, spin-polarised): 33 s on 16 vCPUs (AMD EPYC).", "phonopy, phonon spectrum and thermal properties from given force constants (18 atoms): 3 s on 4 vCPUs (AMD EPYC).", "phonopy, phonon density of states from given force constants (18 atoms): 2 s on 4 vCPUs (AMD EPYC).", "phonopy, phonon dispersion from given force constants (18 atoms): 2 s on 4 vCPUs (AMD EPYC).", "Together these used 48 vCPU-hours."]}}